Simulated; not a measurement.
{"formula": "MoSe2", "space_group": "P6_3/mmc", "property": "the elastic constants, and the bulk, shear and Young's moduli", "method": {"name": "small strains, starting from the crystal as relaxed in rev-vdW-DF2", "program": "VASP 6.6.1", "run_in": "rev-vdW-DF2", "as_run": ["VASP strained the relaxed crystal, in rev-vdW-DF2."], "by_quantity": ["bulk modulus: rev-vdW-DF2, Hill's mean"], "in_general": "The cell is strained slightly along each independent direction, its atoms are relaxed, and the elastic constants are read from the stresses, in the ground state's own method and magnetic order. The moduli are Hill's means for a dense polycrystal at 0 K. They say how a perfect crystal gives at first, and nothing of when it yields or breaks. Our DFT code, VASP or ABINIT gives the forces and stresses, and our own scripts fit the constants to them. Outside our DFT code they also relax the atoms, and they correct VASP's stress for its cutoff."}, "notes": ["VASP strained the relaxed crystal, in rev-vdW-DF2."], "caution": "Some of these results are doubtful; see the notes after them.", "structure": {"cell": {"a": 3.302, "c": 13.031}, "sites": [["Mo", "2c", "1/3", "2/3", 0.25], ["Se", "4f", "1/3", "2/3", 0.6213]], "relaxed_in": "rev-vdW-DF2", "starting_structure": "a calculated one from the Materials Project"}, "values": {"bulk_modulus_in_GPa": 49, "shear_modulus_in_GPa": 35, "Young's_modulus_in_GPa": 84}, "notes_on_the_results": {"notes": ["Elastic constants in GPa (atoms relaxed under strains of about 1%, x along a and y in the plane of a and b): C₁₁ = 177, C₁₂ = 41.8, C₁₃ = 11.8, C₃₃ = 48.6, C₄₄ = 16.4.", "A polycrystal, by Hill's mean: bulk modulus 48.8 GPa, shear modulus 34.7 GPa, Young's modulus 84.2 GPa, Poisson's ratio 0.21. The crystal is so anisotropic that the mean is only a rough guide, since Reuss's and Voigt's bounds put the bulk modulus between 38.5 and 59.2 GPa and the shear modulus between 26.9 and 42.5 GPa."]}, "run_times": {"this_calculation": ["The learned potential PET-OMat, finite-difference Hessian to precondition DFT's relaxation, 5 runs (6 atoms): 9 to 10 s each on 4 vCPUs (AMD EPYC), summing to 47 s.", "VASP, rev-vdW-DF2 relaxation in a fixed cell for the elastic constants, 5 runs (6 atoms, 588 k-points): from 57 s (1 step) to 4.1 min (3 steps) on 16 vCPUs, summing to 12 min.", "VASP, rev-vdW-DF2 single point for the elastic constants (6 atoms, 588 k-points): 59 s on 16 vCPUs (Intel Xeon).", "Together these used 3.4 vCPU-hours."]}}